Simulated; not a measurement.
{"material": "amorphous As₃₁Sb₂₂Ge₁₂Te₃₅", "family": "selector and phase-change alloys", "design": {"base": "Te", "second": "As", "second_percent": 31, "third": "Ge", "third_percent": 12, "fourth": "Sb", "fourth_percent": 22}, "nominal_atomic_percent": {"As": 31.0, "Ge": 12.0, "Sb": 22.0, "Te": 35.0}, "method": "One cell of this glass, which learned potentials quenched from the melt and DFT then relaxed. One cell's values scatter about the glass's. The melts were cooled under a load, which was chosen to bring six trial glasses near their measured densities. So fast a quench leaves more disorder than a real glass has, and the composition may really crystallise or unmix. VASP then calculated the cells in r²SCAN+rVV10 at one k-point, without spin. A cell counts as relaxed if no force is over 0.15 eV/Å. A learned potential proposes how the ions follow a strain or a field, and directions in which it slides are pinned. That can leave one cell's modulus a fifth too high. The moduli are Voigt's averages, an upper bound. Neighbours are counted within 0.4 Å of the sum of their covalent radii but not across four-membered rings, and their means are over the atoms. The mean bond length averages each kind of bond's median. The formation energy is from the elements' crystals and molecules, whose runs had their own cutoff and k-meshes, with no correction. The electrons' responses are plain r²SCAN's. The spectrum is of independent electrons on a finer mesh, with the empty bands raised by HSE06's shift. Tauc's line is fitted where α is 100,000 to 400,000 per cm. The index is at 1550 nm, from that spectrum alone. The index leaves out the defects' absorption, below the Tauc gap or under 0.25 eV in r²SCAN. A nearly gapless cell's index can be a fifth from the others'.", "check_against_measurements": {"summary": "Against measurements on chalcogenide films and glasses, this method's mean error, and its root-mean-square error in a change, were: density 3% low and 4% (32 cases, and 1 with no value); Young's modulus 14% low and 20% (32 cases); index 7% high and 11% (18 cases); dielectric constant κ 4% high and 24% (8 cases, and 2 with no value); Tauc gap 22% low and 29% (27 cases). Over amorphous materials of all sorts, they were 1% high and 2% for 50 bond lengths, and 1% high and 13% for 53 coordination numbers. Between like materials the Tauc gap did no better than predicting no change. There were too few cases to judge dielectric constant κ. No formation energy or thermal conductivity was compared.", "properties": {"density": {"bar": "met", "least_change_taken_as_resolved": "10%"}, "Young's modulus": {"bar": "missed, with an error in a change of 20%, against a bar of 13% and 44% for predicting no change", "least_change_taken_as_resolved": "22%"}, "refractive index": {"bar": "missed, with an error in a change of 11%, against a bar of 3.5% and 22% for predicting no change", "least_change_taken_as_resolved": "13%"}, "mean bond length": {"bar": "missed, with an error in a change of 2.7% among films, against a bar of 2% and 22% for predicting no change", "least_change_taken_as_resolved": "4%"}, "mean coordination number": {"bar": "missed, with an error in a change of 13% (15% among films), against a bar of 10% and 69% for predicting no change", "least_change_taken_as_resolved": "17%"}}, "failed": {"Tauc gap, between like materials": "an error in a change of 29%, against a bar of 9% and 24% for predicting no change"}}, "atoms_in_the_cell": {"As": 30, "Ge": 12, "Sb": 22, "Te": 34}, "density_g_per_cm3": 5.453, "youngs_modulus_gpa": 23.004, "mean_coordination": 2.816, "mean_bond_length_angstrom": 2.686, "formation_energy_ev_per_atom": 0.063, "refractive_index": 4.656, "tauc_gap_ev": 0.614, "bulk_modulus_gpa": 17.209, "shear_modulus_gpa": 9.005, "hse06_gap_between_levels_at_gamma_ev": 0.811, "failures": ["It gave no response to a field. Its Born charges missed their sum rule by over 0.1 e an atom, as a stalled run's can, and it is left out."], "structure_from_the_learned_potential": {"cubic_cell_side_angstrom": 14.404, "positions_angstrom": {"As": [[6.931, 1.702, 7.568], [8.383, 3.386, 1.129], [8.874, 8.678, 5.163], [9.49, 13.573, 6.155], [12.545, 12.461, 13.788], [13.473, 7.365, 9.269], [7.201, 12.662, 6.275], [14.186, 11.963, 2.926], [8.996, 1.065, 0.397], [2.79, 10.729, 4.859], [10.194, 0.384, 9.346], [12.387, 0.07, 12.437], [4.367, 3.496, 8.518], [4.634, 3.444, 5.161], [4.361, 5.263, 6.811], [12.443, 1.149, 1.952], [5.786, 0.225, 5.924], [3.427, 4.363, 12.509], [9.383, 1.395, 7.225], [0.558, 10.034, 5.593], [6.005, 2.733, 0.996], [2.161, 12.605, 3.332], [3.473, 7.317, 9.887], [8.807, 4.518, 12.71], [1.382, 0.407, 0.319], [0.334, 0.963, 12.551], [4.977, 4.954, 3.288], [6.976, 11.837, 3.985], [7.055, 3.365, 5.667], [0.403, 8.356, 3.777]], "Ge": [[11.351, 1.485, 14.206], [13.167, 5.039, 8.307], [6.104, 1.512, 13.274], [0.524, 9.883, 1.816], [7.453, 11.443, 9.667], [3.7, 11.321, 7.104], [12.277, 5.662, 4.751], [13.79, 13.589, 1.14], [0.133, 2.264, 1.352], [3.227, 4.921, 10.137], [4.494, 13.617, 7.766], [6.604, 9.54, 4.75]], "Sb": [[5.858, 0.356, 2.337], [1.314, 8.36, 7.551], [1.968, 2.792, 7.44], [8.433, 6.974, 3.138], [14.03, 5.99, 1.6], [7.03, 5.833, 6.853], [2.504, 6.424, 1.265], [8.704, 0.23, 3.031], [3.265, 3.676, 1.692], [9.05, 2.985, 3.765], [10.452, 7.853, 1.26], [7.422, 10.477, 13.865], [11.51, 8.384, 7.748], [0.132, 11.129, 12.556], [9.564, 11.028, 4.059], [9.896, 5.419, 10.307], [12.861, 0.401, 8.815], [6.033, 7.432, 10.792], [11.424, 4.018, 13.345], [10.853, 9.453, 11.858], [3.929, 8.341, 13.874], [13.169, 14.229, 4.974]], "Te": [[12.884, 2.153, 6.587], [0.824, 3.722, 3.413], [2.146, 0.158, 8.415], [11.464, 2.981, 10.31], [8.943, 11.991, 11.953], [12.355, 6.825, 11.701], [2.081, 10.758, 9.012], [0.139, 4.131, 13.863], [1.571, 13.319, 11.519], [12.796, 10.924, 10.308], [6.216, 8.533, 2.335], [9.872, 12.187, 8.448], [5.674, 5.631, 13.016], [9.357, 8.6, 9.59], [10.597, 5.806, 6.902], [8.443, 7.803, 13.426], [6.024, 13.779, 9.89], [12.148, 8.318, 3.984], [8.29, 2.051, 11.853], [5.741, 13.476, 14.211], [0.211, 5.836, 6.162], [13.248, 12.493, 7.142], [3.972, 1.883, 11.84], [1.898, 7.669, 12.001], [5.28, 10.08, 11.8], [0.82, 3.853, 9.848], [3.227, 6.85, 3.929], [5.3, 9.199, 7.019], [10.017, 10.752, 1.321], [2.799, 10.643, 0.758], [7.241, 4.603, 9.355], [13.622, 8.582, 14.388], [11.208, 4.737, 1.747], [1.512, 0.44, 4.477]]}}, "structure_relaxed_by_dft": {"cubic_cell_side_angstrom": 14.56, "positions_angstrom": {"As": [[6.856, 1.779, 7.494], [8.494, 3.246, 1.022], [9.008, 8.9, 5.307], [9.515, 14.177, 5.669], [12.663, 12.697, 13.888], [13.604, 7.018, 9.71], [7.411, 13.006, 6.242], [14.297, 12.1, 2.936], [9.266, 1.003, 0.116], [2.975, 11.028, 4.704], [9.949, 0.057, 9.148], [12.678, 0.156, 12.54], [4.353, 3.663, 8.642], [4.519, 3.57, 5.347], [4.468, 5.453, 6.959], [12.587, 1.106, 1.97], [5.732, 0.239, 5.9], [3.511, 4.273, 12.659], [9.306, 1.501, 7.211], [0.862, 10.133, 5.579], [6.126, 2.633, 1.174], [2.07, 12.876, 3.246], [3.219, 7.355, 10.088], [8.893, 4.496, 12.824], [1.408, 0.391, 0.382], [0.483, 0.976, 12.735], [4.907, 5.045, 3.417], [7.127, 11.993, 4.005], [6.963, 3.31, 5.563], [0.434, 8.555, 3.733]], "Ge": [[11.628, 1.58, 14.311], [13.155, 4.728, 8.712], [6.044, 1.446, 13.584], [0.532, 10.069, 1.763], [7.573, 11.372, 9.813], [3.674, 11.6, 7.065], [12.657, 5.957, 4.759], [13.93, 13.726, 1.123], [0.13, 2.257, 1.407], [3.099, 4.939, 10.32], [4.527, 13.799, 7.831], [6.725, 9.742, 4.842]], "Sb": [[6.178, 0.228, 2.533], [2.203, 8.406, 7.157], [2.04, 2.918, 7.436], [8.512, 7.121, 3.37], [14.252, 6.044, 1.638], [7.216, 5.691, 6.847], [2.5, 6.603, 1.32], [9.099, 0.221, 3.081], [3.234, 3.848, 1.7], [9.302, 3.072, 3.581], [10.525, 7.895, 1.369], [7.427, 10.511, 13.996], [11.987, 8.227, 7.956], [0.053, 11.27, 12.683], [9.733, 11.214, 4.084], [9.97, 5.407, 10.454], [12.666, 0.368, 8.806], [5.844, 7.537, 10.799], [11.531, 4.179, 13.628], [10.914, 9.534, 11.932], [3.926, 8.578, 14.042], [13.143, 14.299, 5.039]], "Te": [[12.915, 2.161, 6.564], [0.915, 3.795, 3.423], [2.286, 0.349, 8.598], [11.823, 3.149, 10.694], [8.933, 12.046, 12.106], [12.316, 6.916, 12.004], [2.055, 10.707, 8.916], [0.148, 4.14, 14.072], [1.572, 13.422, 11.634], [12.909, 10.949, 10.415], [6.247, 8.577, 2.514], [9.851, 12.084, 8.456], [5.587, 5.839, 13.105], [9.584, 8.619, 9.584], [10.752, 5.929, 6.689], [8.492, 7.854, 13.602], [6.093, 13.732, 9.919], [12.344, 8.6, 3.99], [8.42, 1.891, 12.272], [5.818, 13.584, 14.492], [0.092, 6.446, 6.769], [13.351, 12.635, 7.262], [4.317, 1.92, 11.738], [1.791, 7.827, 12.285], [5.25, 10.154, 11.881], [0.807, 3.635, 9.952], [3.011, 6.754, 4.102], [5.465, 9.624, 7.165], [10.05, 10.736, 1.315], [2.797, 10.907, 0.719], [7.391, 4.563, 9.392], [13.774, 8.651, 0.001], [11.412, 4.647, 2.206], [1.335, 0.399, 4.622]]}}, "run_times": ["melt and quench on a learned NEP in LAMMPS, and an anneal on PET-MAD-S 1.6, 6 runs (98 to 102 atoms): 755 to 1,100 s each on 4 vCPUs (AMD EPYC, Intel Xeon).", "r²SCAN+rVV10 relaxation in VASP, 6 runs (98 to 102 atoms): 557 to 2,045 s each on 16 vCPUs (AMD EPYC).", "r²SCAN response to a field in VASP (98 atoms): 2,069 s on 16 vCPUs (Intel Xeon).", "r²SCAN+rVV10 elastic constants in VASP, 6 runs (98 to 102 atoms): 745 to 2,220 s each on 16 vCPUs (AMD EPYC, Intel Xeon).", "HSE06 levels in VASP, 4 runs (98 to 102 atoms): 156 to 385 s each on 16 vCPUs (AMD EPYC, Intel Xeon).", "r²SCAN optical spectrum in VASP, 4 runs (98 to 102 atoms): 380 to 804 s each on 16 vCPUs (AMD EPYC, Intel Xeon).", "r²SCAN response to a field in VASP, with no result, 3 runs: 130 to 10,945 s each on 16 vCPUs (AMD EPYC)."]}